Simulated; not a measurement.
{"formula": "TlBr", "space_group": "Cmcm", "property": "Bader charges", "method": {"name": "r²SCAN+rVV10, with Bader's analysis of the density", "program": "our DFT code", "known_error": "In our tests on over 100 crystals, our DFT code's and VASP's mean charges of an element differed by 0.01 e in the median, and by about 0.3 e at most, in perchlorates, where our DFT code's match a calculation with all the electrons."}, "notes": ["A Bader charge is not an oxidation state: in a salt it's usually smaller, and in an alloy it also counts how the atoms share the space.", "Our own script averages the atoms' charges, and gives any maximum of the density on a bond between two like atoms of a non-metal or metalloid to those atoms.", "The values leave out spin–orbit coupling.", "The remaining notes are on the crystal's structure and ground state.", "A real form can lie above another if it is made at high pressure or temperature. DFT can also misrank two forms, as r²SCAN puts rutile above anatase, and hcp Co above bcc.", "Without spin–orbit coupling, the gap in r²SCAN+rVV10 of a halide of Tl or Pb is typically about 10% too narrow.", "With spin–orbit coupling a gap in r²SCAN+rVV10 is usually too narrow, so it needn't be nearer the real one than the gap without."], "values": {"mean_charges_e": {"Tl": 0.66, "Br": -0.66}, "mean_basin_volumes_Å3": {"Tl": 29.6, "Br": 35.8}}, "structure": {"cell": {"a": 4.31, "b": 12.223, "c": 4.963}, "sites": [["Tl", "4c", 0, 0.1081, 0.25], ["Br", "4c", 0, 0.3628, 0.25]], "relaxed_in": "r²SCAN+rVV10", "starting_structure": "a calculated one from the Materials Project"}, "ground_state": {"method": "r²SCAN+rVV10", "program": "our DFT code", "energy_above_hull_meV_per_atom": 9, "magnetic_order": "none"}, "notes_on_the_results": {"notes": ["The remaining notes are on the crystal's structure and ground state.", "The crystal lies 9 meV per atom above another structure of this formula, a measured one (COD 9008825) in space group Pm-3m."]}, "run_times": {"this_property": ["Our DFT code, r²SCAN+rVV10 single point with Bader charges (4 atoms, 270 k-points): 9 s on 4 vCPUs (AMD EPYC)."]}}